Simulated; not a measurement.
{"formula": "RbGeF5", "space_group": "P4/mmm", "property": "spin–orbit splittings at the band edges", "method": {"name": "r²SCAN with spin–orbit coupling", "program": "dft", "known_error": "In our tests on 11 semiconductors with no atom heavier than tellurium, r²SCAN's split-off energies were typically 5% under the measured ones (in Carrier and Wei, arXiv:cond-mat/0403409), while its gaps are usually too narrow, and its spin splittings have had only one test against measurement (Sakano et al., arXiv:1205.3005)."}, "notes": ["The bands, and so the gap, were made self-consistent with spin–orbit coupling, with no atom moved.", "The crystal has an inversion, which with time reversal keeps every level twofold, so no band's spins are split.", "The remaining notes are on the crystal's structure and ground state.", "The gap of a halide in r²SCAN is typically 25 to 35% too narrow, by our tests."], "caution": "The crystal's structure or ground state is in some doubt; see the notes after the results.", "values": {"r²SCAN_gap_without_the_coupling_eV": 6.19, "r²SCAN_gap_with_the_coupling_eV": 6.19, "valence_top_at": "Z", "conduction_bottom_at": "Γ", "valence_spin_splitting_meV": 0, "valence_spin_splitting_coefficient_α_eV_Å": 0, "conduction_spin_splitting_meV": 0, "conduction_spin_splitting_coefficient_α_eV_Å": 0}, "structure": {"cell": {"a": 5.553, "c": 3.81}, "sites": [["Rb", "1a", 0, 0, 0], ["Ge", "1d", 0.5, 0.5, 0.5], ["F", "1c", 0.5, 0.5, 0], ["F", "4k", 0.2753, 0.2753, 0.5]], "relaxed_in": "r²SCAN", "starting_structure": "a calculated one from the Alexandria database"}, "ground_state": {"method": "r²SCAN", "program": "dft", "energy_above_hull_meV_per_atom": 20, "magnetic_order": "none"}, "notes_on_the_results": {"notes": ["Without the coupling, neither edge is a threefold level that lies clear of the other bands, so no split-off energy is given.", "The remaining notes are on the crystal's structure and ground state.", "The crystal lies 20 meV per atom above another structure of this formula, one built by analogy with a form of RbCrF₅, in space group Pmc2_1."]}, "run_times": {"this_property": ["r²SCAN+SOC single point with band energies (7 atoms, 72 k-points, with a search for the band edges over many further k-points): 6 s on 16 vCPUs (AMD EPYC)."]}}